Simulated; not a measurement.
{"formula": "TiTe2", "space_group": "P-3m1", "property": "relaxed structure and ground state", "method": {"name": "r²SCAN", "program": "VASP 6.6.1", "in_general": "The crystal is relaxed with density functional theory in VASP, a plane-wave PAW code, using r²SCAN, a meta-GGA functional, with spin. DFT starts from a learned potential's guess (PET-MAD or PET-OMat) where that lies near the starting structure, and from the starting structure too where the guess goes far. A few collinear magnetic orders are tried wherever a moment survives, and the relaxation keeps the starting symmetry unless such an order lowers it. All this is at 0 K, for perfectly ordered crystals, without zero-point energy, spin–orbit coupling, a Hubbard U or long-range dispersion forces. VASP gives the energies, forces and stresses, and our own optimiser moves the atoms and the cell, with the stress corrected for the finite cutoff."}, "structure": {"cell": {"a": 3.804, "c": 6.898}, "sites": [["Ti", "1a", 0, 0, 0], ["Te", "2d", "1/3", "2/3", 0.2462]], "relaxed_in": "r²SCAN", "starting_structure": "a measured one from the Crystallography Open Database", "before_relaxation": {"space_group": "P-3m1", "cell": {"a": 3.777, "c": 6.498}, "sites": [["Ti", "1a", 0, 0, 0], ["Te", "2d", "1/3", "2/3", 0.2628]]}}, "values": {"volume_Å3_per_atom": 28.81, "density_g_per_cm3": 5.82, "formation_energy_eV_per_atom": -0.827, "cohesive_energy_eV_per_atom": 3.89, "band_gap_eV": 0.0, "magnetic_order": "none"}, "measured": ["Measured at an unlisted temperature: a = 3.777 Å and c = 6.498 Å (Arnaud and Chevreton, Journal of Solid State Chemistry, 1981; COD 1008063). The relaxed volume is 7.7% larger. In the measured cell, the relaxed fractional coordinates put every atom within 0.11 Å of its measured place."], "notes_on_the_results": {"notes": ["Relaxed TiTe₂: space group P-3m1, 3 atoms in the primitive cell, 28.81 Å³ per atom, 5.82 g/cm³", "Neighbours: Ti has 6 Te at 2.78 Å [TiTe₆ octahedron, angles 86 to 94°]. Te has 3 Ti at 2.78 Å. The shortest Ti–Ti distance is 3.80 Å.", "The strongest bonds, judged by their lengths, form layers, and the shortest contact between those is Te–Te at 4.13 Å.", "Formation energy: −0.827 eV per atom, from ω-Ti (space group P6/mmm, lower in r²SCAN than its usual form) and trigonal Te (space group P3_121).", "Magnetism: no moments. Weak ones appear on a coarse mesh of k-points, but not on the finest.", "Band gap (r²SCAN): none, so it is a metal. The density of states at the Fermi level, averaged over about 0.1 eV, is 0.41 per eV per atom."]}, "run_times": {"this_calculation": ["VASP, r²SCAN single point, 4 runs (3 atoms, light settings): from 29 s (75 k-points, spin-polarised) to 77 s (375 k-points, spin-polarised) on 4 vCPUs (Intel Xeon), summing to 3.5 min.", "The learned potential PET-OMat, finite-difference Hessian to precondition DFT's relaxation, 4 runs (3 atoms): 11 to 14 s each on 4 vCPUs (AMD EPYC), summing to 51 s.", "VASP, r²SCAN relaxation, 2 runs (3 atoms, 288 k-points, spin-polarised, 5 steps): 4.8 min each on 4 vCPUs (Intel Xeon).", "VASP, r²SCAN relaxation, 2 runs (3 atoms, 1,536 k-points, spin-polarised, 3 steps): 4.8 to 5.4 min each on 16 vCPUs (AMD EPYC).", "VASP, r²SCAN single point with band energies (3 atoms, 576 k-points, bands at 161 k-points): 77 s on 4 vCPUs (Intel Xeon).", "Together these used 3.8 vCPU-hours."]}}